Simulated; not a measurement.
{"formula": "Hf2NiAu3Al2", "space_group": "P3m1", "property": "optical response and colour of a metal", "method": {"name": "r²SCAN", "program": "dft", "known_error": "In our tests on 21 metals, its reflectance near 633 nm missed the measured one by 4 percentage points in the median, but by 19 to 28 in copper, TiN and AuAl₂, and in an earlier test by 38 in VN."}, "notes": ["The spectrum is that of independent particles, without local fields or spin–orbit coupling. The free electrons' damping isn't calculated, but taken as 0.1 eV. The transitions between bands are smeared by 0.1 eV, and their lifetimes, which would smooth peaks and dips, are left out.", "A reflectance is a flat surface's at normal incidence, and the colour is that of its mirror reflection in daylight. They and ε are means over polarisations. The film is free-standing and has that mean ε, and the sunlight is AM1.5G. The sphere is far smaller than the wavelength, and a value for a range is a mean over photon energy. The dip is the lowest clear local minimum from 390 to 750 nm, and its place is only rough.", "r²SCAN puts the filled d bands of Au too high, so any transitions from them begin too low, in a true metal by some tenths of an eV.", "The lowest plasmon is taken as the first energy at which ε₁ rises through zero with an ε₂ under 2, or under 5 if that zero is sharp. The strongest peak of energy loss can lie far higher. Over 8 eV ε₁ often grazes zero, so the plasmon can be many eV wide, and another zero could have counted. Its energy hasn't been tested against measurement."], "values": {"unscreened_plasma_energy_of_free_electrons_eV": 3.26, "least_unscreened_plasma_energy_over_polarisations_eV": 2.06, "polarisation_of_plasmon_and_onset": "across c", "lowest_plasmon_eV": 14.09, "interband_onset_eV": null, "reflectance_percent": {"450 nm": 46, "550 nm": 46, "633 nm": 44, "650 nm": 44}, "permittivity_at_633_nm": {"ε1": 8.5, "ε2": 16}, "dip_in_reflectance": {"wavelength_nm": 630, "reflectance_percent": 44}, "interband_ε2": {"0.5 eV": 40, "0.75 eV": 20, "1 eV": 23, "1.25 eV": 20, "1.5 eV": 21, "2 eV": 16, "3 eV": 17, "5 eV": 10}, "colour_CIELAB": {"L*": 73, "a*": -2, "b*": -1, "C*": 2}, "sunlight_absorbed_by_an_opaque_piece_percent": 50, "daylight_through_a_10_nm_film_percent": 26, "width_of_hyperbolic_range_eV": 0.06, "absorption_of_a_small_sphere_in_water_um2_per_um3": {"400 to 700 nm": 12, "700 to 1350 nm": 5.6}, "mean_interband_ε2_from_800_to_2500_nm": 24}, "structure": {"cell": {"a": 4.336, "c": 8.445}, "sites": [["Hf", "1a", 0, 0, 0], ["Hf", "1b", "1/3", "2/3", 0.4839], ["Ni", "1a", 0, 0, 0.3171], ["Au", "1a", 0, 0, 0.6382], ["Au", "1b", "1/3", "2/3", 0.1633], ["Au", "1b", "1/3", "2/3", 0.8337], ["Al", "1c", "2/3", "1/3", 0.2751], ["Al", "1c", "2/3", "1/3", 0.7321]], "relaxed_in": "r²SCAN", "starting_structure": "a calculated one from the Open Quantum Materials Database"}, "ground_state": {"method": "r²SCAN", "program": "dft", "energy_above_hull_meV_per_atom": 60, "magnetic_order": "none"}, "notes_on_the_results": {"notes": ["The free electrons' plasma energy is 3.26 eV (3.7 across c and 2.1 along c). The plasmon is given for light polarised across c, where the crystal conducts best. That polarisation's ε₁ first rises through zero at 0.76 eV, but with an ε₂ of 19 that is too damped to count as a plasmon. The lowest zero that is sharp, or has little loss, is the plasmon at 14.09 eV.", "Up to 8 eV, the mean ε₂ of the transitions between bands has a local peak of 43 at 0.6 eV. For light polarised across c, the ε₂ of the transitions between bands is already over 1 at 0.3 eV, the lowest energy that is looked at, so no onset is given. A clear window, in which it stays under 1 just above the plasmon, is looked for only where the plasmon lies under 5 eV.", "At 633 nm, by axis, ε is 6.1 + 12i across c and 13 + 25i along c. Depending on the polarisation, it reflects 39% across c and 53% along c, a contrast of 14 points.", "The absorption of a small sphere of it in water has no strong, clear peak between 0.5 and 5 eV, but rises to 56 μm² per μm³ by 5 eV. The sphere's plasmon needs ε₁ near −3.5 and a small ε₂.", "From 0.33 eV to 0.39 eV the crystal is hyperbolic: ε₁ is negative for one polarisation and positive for another, and in both larger in size than ε₂. The loss matters least at 0.36 eV, where ε is −61 + 50i across c and 37 + 31i along c. Its lower end is set by the positive ε₁, and just beyond it ε is 27 + 28i along c. Its upper end is set by the negative ε₁, and just beyond it ε is −43 + 44i across c."]}, "run_times": {"this_property": ["r²SCAN single point with independent-particle optics (8 atoms, 500 k-points, 125 bands, k·p interpolation between the k-points): 1.7 min on 4 vCPUs (AMD EPYC)."]}}